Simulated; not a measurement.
{"formula": "LiWCl6", "space_group": "P1", "property": "effective masses", "method": {"name": "r²SCAN+U+rVV10 without spin–orbit coupling or phonons, as the bare bands' conductivity masses, averaged over each edge's carriers at 300 K", "program": "The DFT code and BoltzTraP2 26.3.1"}, "notes": ["A carrier's mass is the harmonic mean over directions.", "The distance to the next band is the least at one k-point, among the states within 0.1 eV of the edge.", "A density-of-states mass is that of one band with both spins which would hold as many carriers.", "Spin–orbit coupling on its heavy atoms can change the masses markedly.", "The moments are held in their order, which a real crystal may have lost at 300 K. Another order, even of nearly the same energy, can halve or double a heavy mass.", "These masses can depend strongly on the U, and with the same U two codes differed by a quarter in one of our tests. Real carriers in such a crystal may hop as small polarons, which are left out.", "Coordinates of k are in the reciprocal axes of the conventional cell.", "The remaining notes are on the crystal's structure and ground state.", "The magnetic orders were compared without spin–orbit coupling, which is strong on W, and can change which is lowest.", "r²SCAN+U+rVV10 can choose the wrong magnetic order, or give one to a crystal that really has none.", "A U can give moments to a compound with one d electron that really has none, as it does the metal SrVO₃, and VO₂, whose ions really pair.", "With a U, an order of the d orbitals can distort a crystal far more than it really does."], "caution": "Some of these results are doubtful; see the notes after them.", "structure": {"cell": {"a": 9.11, "b": 9.119, "c": 9.122, "alpha": 84.92, "beta": 85.06, "gamma": 85.02}, "sites": [["Li", "1a", 0, 0, 0], ["Li", "1a", 0.001, 0.4988, 0.5034], ["Li", "1a", 0.5013, 0.4984, 0.9988], ["Li", "1a", 0.8373, 0.3335, 0.8373], ["W", "1a", 0.1697, 0.6642, 0.17], ["W", "1a", 0.1837, 0.1577, 0.6628], ["W", "1a", 0.662, 0.1584, 0.1841], ["W", "1a", 0.6627, 0.6799, 0.6627], ["Cl", "1a", 0.089, 0.4317, 0.246], ["Cl", "1a", 0.0922, 0.2417, 0.9022], ["Cl", "1a", 0.098, 0.9259, 0.7473], ["Cl", "1a", 0.0997, 0.7358, 0.4097], ["Cl", "1a", 0.2355, 0.0856, 0.4328], ["Cl", "1a", 0.2413, 0.9018, 0.0972], ["Cl", "1a", 0.2464, 0.5805, 0.9364], ["Cl", "1a", 0.251, 0.3985, 0.5888], ["Cl", "1a", 0.4048, 0.0955, 0.7546], ["Cl", "1a", 0.4064, 0.5923, 0.2429], ["Cl", "1a", 0.4299, 0.2429, 0.0992], ["Cl", "1a", 0.432, 0.7319, 0.5916], ["Cl", "1a", 0.5893, 0.9283, 0.2362], ["Cl", "1a", 0.5901, 0.7468, 0.9036], ["Cl", "1a", 0.5947, 0.4316, 0.7456], ["Cl", "1a", 0.6004, 0.2492, 0.4053], ["Cl", "1a", 0.7444, 0.0908, 0.9361], ["Cl", "1a", 0.7459, 0.5945, 0.4309], ["Cl", "1a", 0.7466, 0.3979, 0.093], ["Cl", "1a", 0.7544, 0.9009, 0.5999], ["Cl", "1a", 0.9023, 0.5882, 0.747], ["Cl", "1a", 0.9034, 0.0842, 0.2504], ["Cl", "1a", 0.9356, 0.2412, 0.5948], ["Cl", "1a", 0.9372, 0.7431, 0.0887]], "relaxed_in": "r²SCAN+U+rVV10 (U = 3 eV on W)", "starting_structure": "a measured one from the Crystallography Open Database"}, "values": {"electron_mass_mₑ": 6.7, "electron_masses_by_direction_mₑ": {"at 10° from [1−10]": 4.2, "at 10° from [110]": 5.6, "at 3° from the normal to the ab plane": 38}, "electron_mass_within_layers_mₑ": 6.6, "electron_density_of_states_mass_mₑ": 3.3, "effective_density_of_conduction_states_at_300_K_per_cm3": 1.5e+20, "conduction_bottom_at": "Γ", "distance_to_the_next_conduction_band_of_its_spin_eV": 0.01, "distance_to_the_conduction_bottom_of_the_other_spin_eV": 0.17, "hole_mass_mₑ": 12, "hole_masses_by_direction_mₑ": {"at 6° from [01−1]": 7.6, "at 2° from a": 16, "at 9° from [011]": 22}, "hole_mass_within_layers_mₑ": 11, "hole_density_of_states_mass_mₑ": 5.6, "effective_density_of_valence_states_at_300_K_per_cm3": 3.3e+20, "valence_top_at": "near k = (−0.1, 0.27, 0.31)", "distance_to_the_next_valence_band_of_its_spin_eV": 0.02, "distance_to_the_valence_top_of_the_other_spin_eV": 0.12}, "ground_state": {"method": "r²SCAN+U+rVV10", "program": "dft", "energy_above_hull_meV_per_atom": 0, "magnetic_order": "ferrimagnetic", "kind_of_order_is_decided_in_this_method": false}, "notes_on_the_results": {"notes": ["The remaining notes are on the crystal's structure and ground state.", "The crystal's structure is within 0.1 Å of space group R3.", "The crystal's relaxation began in space group R3 with 32 atoms in the primitive cell, and didn't keep that symmetry.", "Learned potentials relaxed some other structures of this formula and put them higher, and DFT didn't calculate them, so one may still be lower.", "The gap in r²SCAN+U+rVV10 may be too narrow, but a U on Mo or W can also open a gap in a crystal that is really a metal."], "on_the_method": {"known_error": "We have no test on magnets or on bands as narrow as its electrons' and holes', whose masses depend strongly on the functional and the U, and whose real carriers often hop as small polarons."}}, "run_times": {"this_property": ["r²SCAN+U+rVV10 single point with band energies, 7 runs (32 atoms, 4×4×4 k-mesh, spin-polarised): from 97 s (bands at 1 k-point) to 6.2 min (bands at 287 k-points) on 16 vCPUs (AMD EPYC), summing to 25 min.", "BoltzTraP2, band interpolation and Boltzmann transport (32 atoms, 12 bands, 297 irreducible k-points): 4 s on 4 vCPUs (AMD EPYC).", "Together these used 6.6 vCPU-hours."]}}